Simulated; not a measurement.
{"step": "Si3H8* → SiH3SiHSiH3* + H*", "covered_by": "(EtCp)*, 3 in the cell, or 1.9 a nm²", "abbreviations": {"EtCp": "ethylcyclopentadienyl, C7H9"}, "face": "NiSi(111)", "about": "Part of a network of reactions for the thermal atomic layer deposition of NiSi on itself. The slab was cut from the crystal at rev-vdW-DF2's lattice (a = 5.156, b = 3.364, c = 5.600 Å), and is 8.2 Å thick, with its lowest 57% of atoms held and Ni and Si outermost. In rev-vdW-DF2 it had the lowest surface energy, by only 1 to 3%, of 39 endings of 9 low-index faces that aren't polar, each in its smallest cell, at chemical potentials midway between those of the film's equilibria with its two neighbouring solids. In rev-vdW-DF2's tests of this slab with Cl, CO and an adatom, a finer k-mesh than the energies' moved an energy of adsorption by up to 0.01 eV (0.8%), a wider cell (where the site was the same) by 0.009 eV (0.7%), and more held layers by 0.03 eV (2.3%), where the percentages are of those energies' mean size.", "method": "Plane-wave PAW DFT in our DFT code. rev-vdW-DF2 made the structures and vibrations, from starts that learned potentials proposed, and r²SCAN+rVV10, optB88-vdW and RPBE are single points on those structures. optB88-vdW is close kin to rev-vdW-DF2, so their agreement shows little. RPBE has no dispersion, so it binds large fragments too weakly, to the slab and to each other. A star marks what is adsorbed. Energies are electronic, with no zero-point energy unless they say so. PET-MAD ran with D3 dispersion. The slab is Ni56Si64, with its lowest 68 atoms held, in a cell of 1.54 nm² by 27.5 Å, with a dipole correction. Its k-mesh is 2×2 shifted for structures and 3×3 shifted for energies, which are extrapolated from a Gaussian smearing of 0.2 eV. Each energy had a search for lower electronic states. rev-vdW-DF2's also tested for a magnet, and the other methods have spin only where it found one. In a bond or a structure the slab's atoms are marked (s) and the layer's (l), and z is from the slab's highest atom under the layer alone. Atoms count as bonded within 1.22 times the sum of their covalent radii plus 0.1 Å, and hollows of different stacking aren't told apart. Wavenumbers are with the slab held still, so by the reduced mass the stretch of a bond to one of its atoms is too low, by up to about half where that atom is much the lighter. The layer is held still too, so the stretch of a heavy atom's bond to one of its light atoms can be several times too low. The layer's copies are spectators, and whatever the equation names is added to them. Every structure has that same count, which stay whole on the slab but are arranged anew, and its energy is taken against the layer alone, as its own search arranged it, which needn't be the lowest way. What is added can squeeze the spectators into the rest of a small cell, which can cost more than on a wide face at this coverage. Only a metal atom that is added, bare or in a complex, may bond to spectators, and not if one of its ligands is their like. Any other bond to one counts as another species, and so as another step. Whether such a layer would form, or last at a process's temperature, isn't tested here. Each reactant and product is at its lowest found, in a cell of its own with the whole layer. But Si3H8* was sought by landing the free molecule, so a lower form may lie behind a barrier. A path may pass through such a form, and the values still count from the given one.", "the_layer_alone_in_rev-vdW-DF2": {"copies_by_their_bonds": {"C to 1 Si (×3)": 3}}, "search": "The learned potential PET-MAD began 18 scans and 40 guesses with the bonds half made, tried tops in 80 further arrangements of the spectators, and refined the lowest. DFT tried 3 of its lowest paths, and a lower one may exist. Moves between sites, of the spectators too, are taken to be faster than the step.", "known_errors": ["Against 15 barriers of small molecules on Ru, Rh, Ir and NiAl, derived from measurements (three are those of functionals that match molecular beams, one of them RPBE), the mean absolute error was 0.41 eV (46% of the mean size) in rev-vdW-DF2, 0.50 (55%) in r²SCAN+rVV10, 0.35 (39%) in optB88-vdW and 0.16 (18%) in RPBE. On average rev-vdW-DF2 put the 7 from the gas 0.56 eV (77%) too low, the 5 splittings on the surface 0.29 eV (31%) too low and the 3 recombinations 0.28 eV (22%) too high. In rev-vdW-DF2, 29 differences between them of over 0.2 eV (0.87 on average) were 58% off, and 86% had the right sign. So rev-vdW-DF2 missed our pass mark (0.2 eV and 25%, with differences under 50% off and 85% right in sign). RPBE met it. Trends between faces are barely tested. No measured case had a halogen, a precursor or a large ligand, or was on Mo or a silicide.", "That check is of clean faces. Among spectators only two values were checked, water's binding among O on Ru and CO's barrier to burning among O on Rh (with 0.44 of a layer, against the measured 0.5), and the mean absolute error was 0.18 eV (20% of the mean size) in rev-vdW-DF2, 0.33 (37%) in r²SCAN+rVV10, 0.18 (21%) in optB88-vdW and 0.27 (30%) in RPBE. These are too few for a pass.", "A lower arrangement may exist. A fragment that is no step's reactant has seldom had such a start.", "Of 161 random states and tops on covered faces, a search twice as long from another seed found one lower by over 0.1 eV for 29 (18%), by 1.12 eV at most, and only a higher one for 25. It found one for 1 of the 2 that had none.", "In 14 random cases with no spin in the narrower cells, VASP's r²SCAN+rVV10 gave the saddles' heights over their two ends within 0.008 eV of this program's on average (1.0% of their mean size), and 0.04 eV at worst."], "outcome": "The top is a saddle that was converged on DFT's forces, with a negative curvature along its mode. DFT relaxations from its two sides gave the structures before and after it. Those could stop at 0.05 eV/Å, so either may be a shelf and no true minimum.", "top_above_the_reactants_eV": {"covered": {"rev-vdW-DF2": 0.03, "r²SCAN+rVV10": 0.06, "optB88-vdW": 0.02, "RPBE": 0.09, "range": "0.07 eV, of values near zero (0.04 eV without RPBE)"}}, "top_above_the_free_molecule_eV": {"covered": {"rev-vdW-DF2": -0.6, "r²SCAN+rVV10": -0.73, "optB88-vdW": -0.61, "RPBE": 0.88, "range": "1.61 eV, 228% of their mean size (0.13 eV without RPBE)", "signs": "differ, but only by RPBE's"}}, "top_above_the_products_eV": {"covered": {"rev-vdW-DF2": 1.34, "r²SCAN+rVV10": 1.39, "optB88-vdW": 1.51, "RPBE": 1.78, "range": "0.44 eV, 29% of their mean size (0.17 eV without RPBE)"}}, "reaction_energy_eV": {"covered": {"rev-vdW-DF2": -1.31, "r²SCAN+rVV10": -1.33, "optB88-vdW": -1.49, "RPBE": -1.69, "range": "0.38 eV, 26% of their mean size (0.18 eV without RPBE)", "signs": "agree"}}, "entrance": "PET-MAD pressed the molecule through the layer onto the slab and lifted it off in several ways, and DFT relaxed only the highest point of the lowest one or two, with the height of its centre held and springs that keep its bonds from stretching far, which can raise it. A point whose layer then moved by over 0.8 Å is passed over, so the easiest way in may be lower. It lay 6.7 Å from the slab, and at -0.12 eV against the free molecule in rev-vdW-DF2. So no clear barrier over the gas was seen, but the potential may hide one further in. The layer moved by up to 0.8 Å in that relaxation, so a point further in may lie higher.", "rates": {"about": "By transition-state theory, at kT/h over the highest in free energy of the top and the two sides, with no tunnelling, diffusion or count of equivalent paths. Where two fragments meet, a constant is per site, and is to be multiplied by both coverages. The adsorbate's atoms vibrate harmonically on a rigid slab, with imaginary modes and those under 50 cm⁻¹ raised to that, which understates the entropy of what is loosely bound. They leave out the layer's own vibrations and the entropy of its arrangements.", "°C": [200, 300, 400], "forward": {"rev-vdW-DF2_zero_point_change_to_the_top_eV": -0.02, "rev-vdW-DF2_prefactor_over_the_top_at_300_°C_per_s": "2.3e+12", "log10_rate_constant_per_s": {"rev-vdW-DF2": [12.3, 12.3, 12.3], "r²SCAN+rVV10": [12.0, 12.1, 12.1], "optB88-vdW": [12.4, 12.4, 12.4], "RPBE": [11.7, 11.8, 11.9], "range": [0.7, 0.6, 0.5], "range_without_RPBE": [0.4, 0.3, 0.3]}}, "backward": {"rev-vdW-DF2_zero_point_change_to_the_top_eV": -0.07, "rev-vdW-DF2_prefactor_over_the_top_at_300_°C_per_s": "1.8e+12", "log10_rate_constant_per_s": {"rev-vdW-DF2": [-1.3, 1.1, 2.8], "r²SCAN+rVV10": [-1.8, 0.7, 2.4], "optB88-vdW": [-3.1, -0.4, 1.5], "RPBE": [-6.0, -2.8, -0.5], "range": [4.7, 3.9, 3.3], "range_without_RPBE": [1.8, 1.5, 1.3]}}, "from_the_gas": {"about": "Of an ideal gas that is trapped at every collision, and then either leaves or takes this step, on 15 sites a nm². It assumes a free way to where the path begins, which may be a ready hole in the layer, so the real chance may be orders of magnitude lower.", "collisions_per_site_and_s_at_10_Pa": [8400.0, 7600.0, 7000.0], "log10_chance_per_collision_if_the_way_in_is_free": {"rev-vdW-DF2": [0.0, -0.2, -0.5], "r²SCAN+rVV10": [0.0, 0.0, -0.1], "optB88-vdW": [0.0, -0.1, -0.5], "RPBE": [-14.3, -12.7, -11.5], "range": [14.3, 12.7, 11.4], "range_without_RPBE": [0.0, 0.2, 0.4]}}}, "in_rev-vdW-DF2": {"apart": {"Si3H8*": "Si to 1 Ni and 1 Si; H to 1 Si; H to 1 Ni", "H*": "H to 1 Si", "SiH3SiHSiH3*": "Si to 1 Si"}, "along_the_path": {"before": {"eV_against_the_top_on_the_structures_mesh": -0.02, "parting_Si5–H6_Å": 1.67, "bonded": "Si to 1 Ni and 1 Si; H to 1 Si; H to 1 Ni"}, "top": {"eV_against_the_top_on_the_structures_mesh": 0.0, "parting_Si5–H6_Å": 1.9, "bonded": "Si to 1 Ni and 1 Si; H to 1 Si; H to 1 Ni"}, "after": {"eV_against_the_top_on_the_structures_mesh": -1.09, "parting_Si5–H6_Å": 2.89, "bonded": "Si to 1 Ni and 1 Si; H to 1 Si"}}, "at_the_top": {"bonds_to_the_slab_Å": {"Si5–Ni(s)": [2.29], "Si5–Si(s)": [2.52], "H6–Si(s)": [1.62], "H7–Ni(s)": [1.64]}, "own_bonds_Å": {"Si1–H2": 1.5, "Si1–H3": 1.49, "Si1–H4": 1.49, "Si1–Si5": 2.36, "Si5–H6": 1.9, "Si5–H7": 1.65, "Si5–Si8": 2.35, "Si8–H9": 1.5, "Si8–H10": 1.49, "Si8–H11": 1.5}, "bader_charge_e": -0.42, "bader_charges_e": {"Si1": 1.99, "Si5": 0.59, "Si8": 1.95}, "work_function_eV": {"the_layer_alone": 3.83, "with_it": 3.88}, "wavenumbers_cm-1": "130i 67 73 91 103 119 152 197 211 280 395 432 438 477 494 510 533 540 814 828 881 903 907 916 957 1479 1509 2101 2124 2136 2153 2157 2165", "to_the_nearest_spectators_Å": ["H7–H(l) 2.08", "H10–H(l) 2.16", "Si8–H(l) 3.06"], "structure_Å": "Si1 0.00 0.00 3.10; H2 0.29 0.08 4.58; H3 -1.14 -0.94 2.89; H4 -0.42 1.36 2.65; Si5 1.89 -0.91 2.03; H6 2.72 0.70 1.46; H7 1.42 -2.40 1.50; Si8 3.64 -1.40 3.52; H9 3.70 -2.88 3.75; H10 4.98 -0.95 3.03; H11 3.37 -0.73 4.83; Ni(s) 1.68 -1.88 -0.04; Si(s) 2.99 0.09 -0.02; H(l) 1.61 -4.32 2.29; H(l) 5.99 0.95 2.83; H(l) 5.78 -3.00 2.04"}}, "notes": ["On the clean face's lowest proposed path DFT found no saddle, as it only falls towards the products, so there is no top to compare.", "Some of the clean face's values are from a cell of another width.", "In RPBE the reactant lies above the free molecule at this structure, so barriers and rates from that state mean little there."], "run_times": ["a search for a fragment's layers with the learned potential PET-MAD (200 atoms): 2,948 s on 16 vCPUs (AMD EPYC).", "anneals by molecular dynamics, and relaxations with a learned potential, and not DFT (168 atoms): 89 s on one shared H100.", "relaxations with a learned potential, and not DFT (168 atoms): 2 s on one shared H100.", "rev-vdW-DF2 relaxation of a slab in our DFT code, 4 runs (168 atoms): 301 to 651 s each on 16 vCPUs (AMD EPYC).", "rev-vdW-DF2 single point on a slab in our DFT code, with a search for lower electronic states, 3 runs (168 to 179 atoms): 46 to 1,169 s each on 16 vCPUs (AMD EPYC, Intel Xeon).", "a search for a fragment's poses with the learned potential PET-MAD (131 atoms): 1,126 s on 16 vCPUs (AMD EPYC).", "a search for a step's saddles with the learned potential PET-MAD, 2 runs (131 to 179 atoms): 2,014 to 2,708 s each on 16 vCPUs (AMD EPYC).", "a search for a fragment's poses among spectators with the learned potential PET-MAD (179 atoms): 2,167 s on 16 vCPUs (Intel Xeon).", "rev-vdW-DF2 search for a saddle and its ends in our DFT code, with the learned potential PET-MAD choosing the steps (179 atoms): 1,989 s on 16 vCPUs (AMD EPYC).", "r²SCAN+rVV10 single point on a slab in our DFT code, with a search for lower electronic states, 2 runs (168 to 179 atoms): 278 to 475 s each on 16 vCPUs (AMD EPYC).", "optB88-vdW single point on a slab in our DFT code, with a search for lower electronic states, 2 runs (168 to 179 atoms): 131 to 134 s each on 16 vCPUs (AMD EPYC, Intel Xeon).", "RPBE single point on a slab in our DFT code, with a search for lower electronic states, 2 runs (168 to 179 atoms): 97 to 120 s each on 16 vCPUs (AMD EPYC).", "rev-vdW-DF2 force constants of an adsorbate by finite differences in our DFT code, 2 runs (179 atoms): 1,363 to 1,822 s each on 16 vCPUs (Intel Xeon)."]}